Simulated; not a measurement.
{"material": "amorphous Al₀.₈Si₀.₂O₁.₆ on GaN", "family": "amorphous insulators on GaN and silicon carbide", "design": {"channel": "GaN", "host": "Al", "guest": "Si", "share": 0.2, "nitrogen": 0}, "what": "one periodic stack of amorphous Al₀.₈Si₀.₂O₁.₆ and GaN(0001), with two interfaces", "formula": "Al40Ga120H18N120O89Si10", "method": "Quenched from the melt with the learned potential PET-MAD, and partly relaxed in r²SCAN with the channel's inner planes held. The barriers use this stack's line-up, HSE06 edges for the channel, and dielectric-dependent PBE0 edges for the vibrating glass. The channel is two mirrored halves, whose backs are capped with hydrogen and face each other across a gap.", "check_against_measurements": {"summary": "Barriers for holes were compared with 18 photoemission values from three groups, mostly of simple oxides on GaN. A change of insulator within one group's values was 0.63 eV off, against 1.03 eV for predicting no change, but among the metal oxides alone it was hardly better than predicting no change. Barriers for electrons failed the same check (1.6 eV off, no better than no change), and oxynitrides, the interface's own dipole and the other properties are unchecked.", "properties": {"barrier for holes": {"bar": "missed, with an error in a change of 0.63 eV, where 0.5 was allowed and predicting no change gives 1.03", "least_change_taken_as_resolved": "0.65 eV"}}, "failed": {"barrier for electrons": "an error in a change of 1.63 eV, against a bar of 0.50 and 1.60 for predicting no change"}}, "caveats": ["The hybrid's gaps of these glasses can miss those of real films by about 2 eV either way. Silica's is 9.9 eV against a measured 8.9 (Afanas'ev and Stesmans, 2000), and MgO's barriers on GaN are 2.3 eV for holes and 0.1 for electrons, against a measured 1.2 and 2.8 (Supardan and colleagues, 2019)."], "caution": "Some of these results are doubtful; see the notes after them.", "against_photoemission": "This very pair wasn't compared. In the check's Al₂O₃ on GaN, the insulator's conduction edge over the channel's valence edge is 0.13 eV above the median of 3 series of measurements (whose values span 0.8 eV), and the barrier for holes is within 0.1 eV of the median of 2 series of measurements (whose values span 0.8 eV). This design may miss by another amount.", "quench_ps": 13.8, "barriers_ev": {"electrons": 3.029, "holes": 1.349}, "r2scan_gap_at_one_k_point_ev": 1.647, "largest_force_left_ev_angstrom": 0.078, "structure_from_learned_potential": {"lattice_angstrom": [[9.567, 5.524, 0.0], [-9.567, 5.524, 0.0], [0.0, 0.0, 45.84]], "sites_fractional": [["Ga", 0.9963, 0.4953, 0.6098], ["Ga", 0.1639, 0.8394, 0.6115], ["Ga", 0.9982, 0.9969, 0.614], ["Ga", 0.1692, 0.3377, 0.6175], ["Ga", 0.3409, 0.6663, 0.6131], ["Ga", 0.3432, 0.1714, 0.6143], ["Ga", 0.4958, 0.4885, 0.6146], ["Ga", 0.6704, 0.839, 0.6108], ["Ga", 0.4993, 0.0023, 0.6046], ["Ga", 0.672, 0.336, 0.6095], ["Ga", 0.8371, 0.6657, 0.6122], ["Ga", 0.8404, 0.1683, 0.6102], ["N", 0.1705, 0.6696, 0.6008], ["N", 0.3321, 0.9997, 0.5967], ["N", 0.17, 0.1679, 0.6023], ["N", 0.3344, 0.498, 0.5991], ["N", 0.5018, 0.8354, 0.5974], ["N", 0.5041, 0.33, 0.5963], ["N", 0.6643, 0.6647, 0.6008], ["N", 0.8349, 0.0005, 0.5969], ["N", 0.6709, 0.1661, 0.5975], ["N", 0.8343, 0.5016, 0.5959], ["N", 0.9961, 0.8335, 0.5969], ["N", 0.0056, 0.3315, 0.5971], ["Ga", 0.1678, 0.6675, 0.5564], ["Ga", 0.3314, 0.0005, 0.5544], ["Ga", 0.1672, 0.1677, 0.5576], ["Ga", 0.3329, 0.4983, 0.5565], ["Ga", 0.4999, 0.8318, 0.5544], ["Ga", 0.4998, 0.3328, 0.555], ["Ga", 0.6658, 0.6649, 0.5566], ["Ga", 0.8341, 0.0, 0.5549], ["Ga", 0.6688, 0.1682, 0.5543], ["Ga", 0.8335, 0.5007, 0.5544], ["Ga", 0.9987, 0.8335, 0.5551], ["Ga", 0.0021, 0.3331, 0.5552], ["N", 0.0, 0.5, 0.5415], ["N", 0.1667, 0.8333, 0.5415], ["N", 0.0, 0.0, 0.5415], ["N", 0.1667, 0.3333, 0.5415], ["N", 0.3333, 0.6667, 0.5415], ["N", 0.3333, 0.1667, 0.5415], ["N", 0.5, 0.5, 0.5415], ["N", 0.6667, 0.8333, 0.5415], ["N", 0.5, 0.0, 0.5415], ["N", 0.6667, 0.3333, 0.5415], ["N", 0.8333, 0.6667, 0.5415], ["N", 0.8333, 0.1667, 0.5415], ["Ga", 0.0, 0.5, 0.4988], ["Ga", 0.1667, 0.8333, 0.4988], ["Ga", 0.0, 0.0, 0.4988], ["Ga", 0.1667, 0.3333, 0.4988], ["Ga", 0.3333, 0.6667, 0.4988], ["Ga", 0.3333, 0.1667, 0.4988], ["Ga", 0.5, 0.5, 0.4988], ["Ga", 0.6667, 0.8333, 0.4988], ["Ga", 0.5, 0.0, 0.4988], ["Ga", 0.6667, 0.3333, 0.4988], ["Ga", 0.8333, 0.6667, 0.4988], ["Ga", 0.8333, 0.1667, 0.4988], ["N", 0.1667, 0.6667, 0.4848], ["N", 0.3333, 1.0, 0.4848], ["N", 0.1667, 0.1667, 0.4848], ["N", 0.3333, 0.5, 0.4848], ["N", 0.5, 0.8333, 0.4848], ["N", 0.5, 0.3333, 0.4848], ["N", 0.6667, 0.6667, 0.4848], ["N", 0.8333, 1.0, 0.4848], ["N", 0.6667, 0.1667, 0.4848], ["N", 0.8333, 0.5, 0.4848], ["N", 0.0, 0.8333, 0.4848], ["N", 1.0, 0.3333, 0.4848], ["Ga", 0.1667, 0.6667, 0.4421], ["Ga", 0.3333, 1.0, 0.4421], ["Ga", 0.1667, 0.1667, 0.4421], ["Ga", 0.3333, 0.5, 0.4421], ["Ga", 0.5, 0.8333, 0.4421], ["Ga", 0.5, 0.3333, 0.4421], ["Ga", 0.6667, 0.6667, 0.4421], ["Ga", 0.8333, 1.0, 0.4421], ["Ga", 0.6667, 0.1667, 0.4421], ["Ga", 0.8333, 0.5, 0.4421], ["Ga", 0.0, 0.8333, 0.4421], ["Ga", 1.0, 0.3333, 0.4421], ["N", 0.0, 0.5, 0.4281], ["N", 0.1667, 0.8333, 0.4281], ["N", 0.0, 0.0, 0.4281], ["N", 0.1667, 0.3333, 0.4281], ["N", 0.3333, 0.6667, 0.4281], ["N", 0.3333, 0.1667, 0.4281], ["N", 0.5, 0.5, 0.4281], ["N", 0.6667, 0.8333, 0.4281], ["N", 0.5, 0.0, 0.4281], ["N", 0.6667, 0.3333, 0.4281], ["N", 0.8333, 0.6667, 0.4281], ["N", 0.8333, 0.1667, 0.4281], ["Ga", 0.0, 0.5, 0.3854], ["Ga", 0.1667, 0.8333, 0.3854], ["Ga", 0.0, 0.0, 0.3854], ["Ga", 0.1667, 0.3333, 0.3854], ["Ga", 0.3333, 0.6667, 0.3854], ["Ga", 0.3333, 0.1667, 0.3854], ["Ga", 0.5, 0.5, 0.3854], ["Ga", 0.6667, 0.8333, 0.3854], ["Ga", 0.5, 0.0, 0.3854], ["Ga", 0.6667, 0.3333, 0.3854], ["Ga", 0.8333, 0.6667, 0.3854], ["Ga", 0.8333, 0.1667, 0.3854], ["N", 0.1667, 0.6667, 0.3715], ["N", 0.3333, 1.0, 0.3715], ["N", 0.1667, 0.1667, 0.3715], ["N", 0.3333, 0.5, 0.3715], ["N", 0.5, 0.8333, 0.3715], ["N", 0.5, 0.3333, 0.3715], ["N", 0.6667, 0.6667, 0.3715], ["N", 0.8333, 1.0, 0.3715], ["N", 0.6667, 0.1667, 0.3715], ["N", 0.8333, 0.5, 0.3715], ["N", 0.0, 0.8333, 0.3715], ["N", 1.0, 0.3333, 0.3715], ["H", 0.3333, 1.0, 0.3492], ["H", 0.1667, 0.1667, 0.3492], ["H", 0.3333, 0.5, 0.3492], ["H", 0.5, 0.8333, 0.3492], ["H", 0.6667, 0.6667, 0.3492], ["H", 0.6667, 0.1667, 0.3492], ["H", 0.8333, 0.5, 0.3492], ["H", 0.0, 0.8333, 0.3492], ["H", 1.0, 0.3333, 0.3492], ["Ga", 0.0033, 0.504, 0.0009], ["Ga", 0.1715, 0.8348, 0.0011], ["Ga", 0.0013, 0.0013, 0.0047], ["Ga", 0.178, 0.3391, 0.0002], ["Ga", 0.3375, 0.6702, 0.9983], ["Ga", 0.3345, 0.1637, 0.0035], ["Ga", 0.5078, 0.4993, 0.0021], ["Ga", 0.6728, 0.8375, 0.0002], ["Ga", 0.5022, 0.0051, 0.9992], ["Ga", 0.6739, 0.3345, 0.9978], ["Ga", 0.8389, 0.6683, 0.0022], ["Ga", 0.8325, 0.1667, 0.0002], ["N", 0.1734, 0.669, 0.0148], ["N", 0.3356, 0.9981, 0.0158], ["N", 0.1686, 0.1708, 0.0153], ["N", 0.342, 0.5059, 0.0133], ["N", 0.5042, 0.8365, 0.0121], ["N", 0.5056, 0.3313, 0.0139], ["N", 0.6702, 0.6683, 0.0146], ["N", 0.8347, 0.0032, 0.0156], ["N", 0.6659, 0.1698, 0.0145], ["N", 0.8328, 0.4994, 0.0145], ["N", 0.0043, 0.8332, 0.0152], ["N", 0.007, 0.3353, 0.0124], ["Ga", 0.1679, 0.6671, 0.0568], ["Ga", 0.3339, 0.999, 0.0574], ["Ga", 0.1671, 0.1679, 0.0576], ["Ga", 0.3343, 0.5014, 0.0565], ["Ga", 0.5002, 0.8339, 0.0557], ["Ga", 0.5019, 0.3329, 0.0568], ["Ga", 0.6672, 0.6674, 0.0571], ["Ga", 0.8325, 0.0006, 0.0575], ["Ga", 0.6659, 0.1673, 0.0566], ["Ga", 0.8326, 0.499, 0.0569], ["Ga", 0.001, 0.8326, 0.0576], ["Ga", 0.0008, 0.3333, 0.056], ["N", 0.0, 0.5, 0.0706], ["N", 0.1667, 0.8333, 0.0706], ["N", 0.0, 0.0, 0.0706], ["N", 0.1667, 0.3333, 0.0706], ["N", 0.3333, 0.6667, 0.0706], ["N", 0.3333, 0.1667, 0.0706], ["N", 0.5, 0.5, 0.0706], ["N", 0.6667, 0.8333, 0.0706], ["N", 0.5, 0.0, 0.0706], ["N", 0.6667, 0.3333, 0.0706], ["N", 0.8333, 0.6667, 0.0706], ["N", 0.8333, 0.1667, 0.0706], ["Ga", 0.0, 0.5, 0.1133], ["Ga", 0.1667, 0.8333, 0.1133], ["Ga", 0.0, 0.0, 0.1133], ["Ga", 0.1667, 0.3333, 0.1133], ["Ga", 0.3333, 0.6667, 0.1133], ["Ga", 0.3333, 0.1667, 0.1133], ["Ga", 0.5, 0.5, 0.1133], ["Ga", 0.6667, 0.8333, 0.1133], ["Ga", 0.5, 0.0, 0.1133], ["Ga", 0.6667, 0.3333, 0.1133], ["Ga", 0.8333, 0.6667, 0.1133], ["Ga", 0.8333, 0.1667, 0.1133], ["N", 0.1667, 0.6667, 0.1273], ["N", 0.3333, 1.0, 0.1273], ["N", 0.1667, 0.1667, 0.1273], ["N", 0.3333, 0.5, 0.1273], ["N", 0.5, 0.8333, 0.1273], ["N", 0.5, 0.3333, 0.1273], ["N", 0.6667, 0.6667, 0.1273], ["N", 0.8333, 1.0, 0.1273], ["N", 0.6667, 0.1667, 0.1273], ["N", 0.8333, 0.5, 0.1273], ["N", 0.0, 0.8333, 0.1273], ["N", 1.0, 0.3333, 0.1273], ["Ga", 0.1667, 0.6667, 0.17], ["Ga", 0.3333, 1.0, 0.17], ["Ga", 0.1667, 0.1667, 0.17], ["Ga", 0.3333, 0.5, 0.17], ["Ga", 0.5, 0.8333, 0.17], ["Ga", 0.5, 0.3333, 0.17], ["Ga", 0.6667, 0.6667, 0.17], ["Ga", 0.8333, 1.0, 0.17], ["Ga", 0.6667, 0.1667, 0.17], ["Ga", 0.8333, 0.5, 0.17], ["Ga", 0.0, 0.8333, 0.17], ["Ga", 1.0, 0.3333, 0.17], ["N", 0.0, 0.5, 0.1839], ["N", 0.1667, 0.8333, 0.1839], ["N", 0.0, 0.0, 0.1839], ["N", 0.1667, 0.3333, 0.1839], ["N", 0.3333, 0.6667, 0.1839], ["N", 0.3333, 0.1667, 0.1839], ["N", 0.5, 0.5, 0.1839], ["N", 0.6667, 0.8333, 0.1839], ["N", 0.5, 0.0, 0.1839], ["N", 0.6667, 0.3333, 0.1839], ["N", 0.8333, 0.6667, 0.1839], ["N", 0.8333, 0.1667, 0.1839], ["Ga", 0.0, 0.5, 0.2266], ["Ga", 0.1667, 0.8333, 0.2266], ["Ga", 0.0, 0.0, 0.2266], ["Ga", 0.1667, 0.3333, 0.2266], ["Ga", 0.3333, 0.6667, 0.2266], ["Ga", 0.3333, 0.1667, 0.2266], ["Ga", 0.5, 0.5, 0.2266], ["Ga", 0.6667, 0.8333, 0.2266], ["Ga", 0.5, 0.0, 0.2266], ["Ga", 0.6667, 0.3333, 0.2266], ["Ga", 0.8333, 0.6667, 0.2266], ["Ga", 0.8333, 0.1667, 0.2266], ["N", 0.1667, 0.6667, 0.2406], ["N", 0.3333, 1.0, 0.2406], ["N", 0.1667, 0.1667, 0.2406], ["N", 0.3333, 0.5, 0.2406], ["N", 0.5, 0.8333, 0.2406], ["N", 0.5, 0.3333, 0.2406], ["N", 0.6667, 0.6667, 0.2406], ["N", 0.8333, 1.0, 0.2406], ["N", 0.6667, 0.1667, 0.2406], ["N", 0.8333, 0.5, 0.2406], ["N", 0.0, 0.8333, 0.2406], ["N", 1.0, 0.3333, 0.2406], ["H", 0.3333, 1.0, 0.2628], ["H", 0.1667, 0.1667, 0.2628], ["H", 0.3333, 0.5, 0.2628], ["H", 0.5, 0.8333, 0.2628], ["H", 0.6667, 0.6667, 0.2628], ["H", 0.6667, 0.1667, 0.2628], ["H", 0.8333, 0.5, 0.2628], ["H", 0.0, 0.8333, 0.2628], ["H", 1.0, 0.3333, 0.2628], ["O", 0.3773, 0.1376, 0.8599], ["O", 0.9696, 0.414, 0.7555], ["O", 0.6341, 0.538, 0.8076], ["O", 0.5746, 0.1569, 0.7488], ["Al", 0.2592, 0.497, 0.8595], ["O", 0.4528, 0.1942, 0.705], ["Al", 0.2039, 0.3205, 0.6922], ["O", 0.7131, 0.3739, 0.9549], ["O", 0.1567, 0.1639, 0.8734], ["O", 0.6308, 0.4431, 0.6956], ["O", 0.3835, 0.7424, 0.8031], ["O", 0.4429, 0.9336, 0.8598], ["Al", 0.5474, 0.7882, 0.7866], ["Al", 0.052, 0.8931, 0.8327], ["O", 0.9436, 0.6464, 0.8852], ["Al", 0.2845, 0.6161, 0.773], ["O", 0.1596, 0.3804, 0.6563], ["Al", 0.8099, 0.0727, 0.7997], ["O", 0.51, 0.8503, 0.9135], ["O", 0.4021, 0.6825, 0.6512], ["O", 0.4702, 0.0156, 0.9599], ["O", 0.6967, 0.1536, 0.9097], ["O", 0.1864, 0.8327, 0.9602], ["O", 0.0764, 0.7152, 0.7435], ["Al", 0.1628, 0.1448, 0.9444], ["O", 0.926, 0.3818, 0.6964], ["O", 0.4038, 0.0595, 0.7956], ["Al", 0.7649, 0.1505, 0.8724], ["O", 0.5216, 0.7619, 0.7029], ["O", 0.4526, 0.6181, 0.7675], ["Al", 0.9829, 0.574, 0.7707], ["Al", 0.152, 0.6654, 0.9474], ["O", 0.3593, 0.3901, 0.7181], ["O", 0.1265, 0.6677, 0.6829], ["Si", 0.5441, 0.3859, 0.7949], ["Al", 0.041, 0.0161, 0.8961], ["O", 0.2056, 0.4195, 0.769], ["O", 0.6366, 0.3022, 0.796], ["O", 0.1754, 0.3645, 0.8331], ["O", 0.1916, 0.4254, 0.8947], ["O", 0.8524, 0.6346, 0.7647], ["O", 0.9202, 0.137, 0.7674], ["O", 0.4379, 0.5615, 0.9223], ["O", 0.7315, 0.2618, 0.8524], ["O", 0.9922, 0.9835, 0.9643], ["Al", 0.8024, 0.2928, 0.6692], ["Al", 0.2354, 0.0384, 0.6743], ["O", 0.1865, 0.622, 0.8525], ["O", 0.8338, 0.1567, 0.6519], ["Al", 0.9487, 0.7703, 0.7384], ["O", 0.8812, 0.7911, 0.8192], ["O", 0.3623, 0.2912, 0.9179], ["O", 0.885, 0.5228, 0.8085], ["O", 0.1852, 0.4778, 0.705], ["Al", 0.6974, 0.5209, 0.9425], ["Si", 0.8505, 0.8482, 0.9497], ["Al", 0.2948, 0.997, 0.9418], ["O", 0.1368, 0.8921, 0.6483], ["O", 0.313, 0.7214, 0.7387], ["O", 0.1729, 0.9016, 0.701], ["O", 0.6296, 0.66, 0.6678], ["Al", 0.3654, 0.6731, 0.9181], ["Al", 0.8118, 0.6329, 0.8017], ["O", 0.1488, 0.0718, 0.8222], ["O", 0.6961, 0.7192, 0.8653], ["Si", 0.5605, 0.1324, 0.784], ["Al", 0.8022, 0.2816, 0.9378], ["Al", 0.2027, 0.7693, 0.7161], ["Al", 0.0888, 0.4904, 0.6742], ["Al", 0.5445, 0.5858, 0.8841], ["O", 0.6528, 0.0768, 0.7979], ["O", 0.4272, 0.6646, 0.875], ["O", 0.9296, 0.9748, 0.6515], ["Al", 0.4994, 0.3587, 0.7214], ["O", 0.9655, 0.3614, 0.9226], ["O", 0.6606, 0.8925, 0.6529], ["O", 0.3073, 0.6579, 0.958], ["O", 0.4058, 0.0291, 0.9099], ["O", 0.6699, 0.1677, 0.6936], ["Al", 0.0296, 0.758, 0.6747], ["O", 0.9606, 0.9265, 0.7449], ["O", 0.0435, 0.1637, 0.921], ["O", 0.9542, 0.4444, 0.6472], ["O", 0.1649, 0.0168, 0.9207], ["O", 0.3909, 0.127, 0.651], ["O", 0.7033, 0.9654, 0.865], ["Al", 0.2245, 0.7212, 0.8193], ["Al", 0.1153, 0.6912, 0.8793], ["Al", 0.0225, 0.3205, 0.78], ["O", 0.6744, 0.3206, 0.6497], ["O", 0.823, 0.0084, 0.7017], ["O", 0.9587, 0.8991, 0.8661], ["Al", 0.5292, 0.8514, 0.8736], ["O", 0.6958, 0.8703, 0.8074], ["O", 0.1364, 0.6044, 0.7898], ["Al", 0.0818, 0.1853, 0.8402], ["O", 0.0003, 0.5445, 0.9634], ["O", 0.419, 0.4345, 0.8667], ["O", 0.8697, 0.6537, 0.6514], ["O", 0.8249, 0.6869, 0.9605], ["Al", 0.8017, 0.3464, 0.8204], ["O", 0.6797, 0.5715, 0.9075], ["O", 0.5794, 0.8887, 0.7547], ["O", 0.4394, 0.9447, 0.7131], ["O", 0.2023, 0.1707, 0.6798], ["O", 0.2427, 0.3363, 0.9601], ["O", 0.0594, 0.231, 0.7201], ["O", 0.4994, 0.39, 0.7599], ["Si", 0.8229, 0.013, 0.6672], ["Si", 0.4755, 0.8296, 0.7281], ["Al", 0.3245, 0.1209, 0.8195], ["O", 0.8911, 0.7119, 0.7024], ["Al", 0.7926, 0.8771, 0.8406], ["O", 0.9124, 0.0592, 0.8283], ["Al", 0.3373, 0.264, 0.879], ["O", 0.291, 0.1247, 0.9653], ["O", 0.5274, 0.4684, 0.9611], ["O", 0.4505, 0.3933, 0.649], ["Al", 0.7444, 0.6098, 0.6803], ["Si", 0.3878, 0.4165, 0.9395], ["O", 0.2063, 0.6802, 0.911], ["O", 0.7112, 0.8436, 0.9611], ["Si", 0.0399, 0.2962, 0.9034], ["O", 0.7836, 0.1577, 0.963], ["Al", 0.0263, 0.3712, 0.7234], ["Al", 0.9385, 0.0603, 0.733], ["Si", 0.5438, 0.7392, 0.6693], ["Al", 0.8377, 0.721, 0.8865], ["Si", 0.3531, 0.9914, 0.8755], ["Al", 0.366, 0.4462, 0.7543], ["O", 0.9051, 0.2777, 0.8083], ["O", 0.9471, 0.2153, 0.875], ["O", 0.1604, 0.8336, 0.8206], ["O", 0.1915, 0.876, 0.8759], ["Al", 0.5179, 0.298, 0.6664], ["O", 0.8809, 0.8592, 0.9154], ["Al", 0.5498, 0.0155, 0.9266], ["Si", 0.5425, 0.1159, 0.7147], ["O", 0.3994, 0.2966, 0.8108]]}, "structure_after_r2scan": {"lattice_angstrom": [[9.567, 5.524, 0.0], [-9.567, 5.524, 0.0], [0.0, 0.0, 45.84]], "sites_fractional": [["Ga", 0.9947, 0.4953, 0.6098], ["Ga", 0.1624, 0.8406, 0.6119], ["Ga", 0.9963, 0.9967, 0.6144], ["Ga", 0.1676, 0.3382, 0.6178], ["Ga", 0.3385, 0.6667, 0.6127], ["Ga", 0.3421, 0.1739, 0.615], ["Ga", 0.4938, 0.4883, 0.6144], ["Ga", 0.6685, 0.8388, 0.611], ["Ga", 0.4984, 0.003, 0.6055], ["Ga", 0.6701, 0.3371, 0.6094], ["Ga", 0.835, 0.6658, 0.6122], ["Ga", 0.8393, 0.1686, 0.6102], ["N", 0.1685, 0.6702, 0.6007], ["N", 0.3312, 0.0007, 0.5971], ["N", 0.1681, 0.1679, 0.6024], ["N", 0.3327, 0.4982, 0.599], ["N", 0.5008, 0.8361, 0.5973], ["N", 0.5027, 0.33, 0.596], ["N", 0.6627, 0.665, 0.6006], ["N", 0.8333, 0.0005, 0.5969], ["N", 0.6698, 0.167, 0.5976], ["N", 0.8332, 0.5024, 0.5959], ["N", 0.9944, 0.8338, 0.597], ["N", 0.0046, 0.3319, 0.597], ["Ga", 0.1674, 0.6677, 0.5565], ["Ga", 0.3314, 0.0006, 0.5548], ["Ga", 0.1669, 0.1677, 0.5579], ["Ga", 0.3326, 0.4981, 0.5566], ["Ga", 0.4999, 0.8323, 0.5546], ["Ga", 0.4996, 0.3327, 0.5549], ["Ga", 0.6657, 0.665, 0.5567], ["Ga", 0.834, 0.0, 0.5551], ["Ga", 0.6685, 0.1681, 0.5546], ["Ga", 0.8333, 0.5009, 0.5545], ["Ga", 0.9984, 0.8336, 0.5553], ["Ga", 0.0021, 0.333, 0.5553], ["N", 0.0, 0.5, 0.5415], ["N", 0.1667, 0.8333, 0.5415], ["N", 0.0, 0.0, 0.5415], ["N", 0.1667, 0.3333, 0.5415], ["N", 0.3333, 0.6667, 0.5415], ["N", 0.3333, 0.1667, 0.5415], ["N", 0.5, 0.5, 0.5415], ["N", 0.6667, 0.8333, 0.5415], ["N", 0.5, 0.0, 0.5415], ["N", 0.6667, 0.3333, 0.5415], ["N", 0.8333, 0.6667, 0.5415], ["N", 0.8333, 0.1667, 0.5415], ["Ga", 0.0, 0.5, 0.4988], ["Ga", 0.1667, 0.8333, 0.4988], ["Ga", 0.0, 0.0, 0.4988], ["Ga", 0.1667, 0.3333, 0.4988], ["Ga", 0.3333, 0.6667, 0.4988], ["Ga", 0.3333, 0.1667, 0.4988], ["Ga", 0.5, 0.5, 0.4988], ["Ga", 0.6667, 0.8333, 0.4988], ["Ga", 0.5, 0.0, 0.4988], ["Ga", 0.6667, 0.3333, 0.4988], ["Ga", 0.8333, 0.6667, 0.4988], ["Ga", 0.8333, 0.1667, 0.4988], ["N", 0.1667, 0.6667, 0.4848], ["N", 0.3333, 1.0, 0.4848], ["N", 0.1667, 0.1667, 0.4848], ["N", 0.3333, 0.5, 0.4848], ["N", 0.5, 0.8333, 0.4848], ["N", 0.5, 0.3333, 0.4848], ["N", 0.6667, 0.6667, 0.4848], ["N", 0.8333, 1.0, 0.4848], ["N", 0.6667, 0.1667, 0.4848], ["N", 0.8333, 0.5, 0.4848], ["N", 0.0, 0.8333, 0.4848], ["N", 1.0, 0.3333, 0.4848], ["Ga", 0.1667, 0.6667, 0.4421], ["Ga", 0.3333, 1.0, 0.4421], ["Ga", 0.1667, 0.1667, 0.4421], ["Ga", 0.3333, 0.5, 0.4421], ["Ga", 0.5, 0.8333, 0.4421], ["Ga", 0.5, 0.3333, 0.4421], ["Ga", 0.6667, 0.6667, 0.4421], ["Ga", 0.8333, 1.0, 0.4421], ["Ga", 0.6667, 0.1667, 0.4421], ["Ga", 0.8333, 0.5, 0.4421], ["Ga", 0.0, 0.8333, 0.4421], ["Ga", 1.0, 0.3333, 0.4421], ["N", 0.0, 0.5, 0.4281], ["N", 0.1667, 0.8333, 0.4281], ["N", 0.0, 0.0, 0.4281], ["N", 0.1667, 0.3333, 0.4281], ["N", 0.3333, 0.6667, 0.4281], ["N", 0.3333, 0.1667, 0.4281], ["N", 0.5, 0.5, 0.4281], ["N", 0.6667, 0.8333, 0.4281], ["N", 0.5, 0.0, 0.4281], ["N", 0.6667, 0.3333, 0.4281], ["N", 0.8333, 0.6667, 0.4281], ["N", 0.8333, 0.1667, 0.4281], ["Ga", 0.0, 0.5, 0.3854], ["Ga", 0.1667, 0.8333, 0.3854], ["Ga", 0.0, 0.0, 0.3854], ["Ga", 0.1667, 0.3333, 0.3854], ["Ga", 0.3333, 0.6667, 0.3854], ["Ga", 0.3333, 0.1667, 0.3854], ["Ga", 0.5, 0.5, 0.3854], ["Ga", 0.6667, 0.8333, 0.3854], ["Ga", 0.5, 0.0, 0.3854], ["Ga", 0.6667, 0.3333, 0.3854], ["Ga", 0.8333, 0.6667, 0.3854], ["Ga", 0.8333, 0.1667, 0.3854], ["N", 0.1667, 0.6667, 0.3715], ["N", 0.3333, 1.0, 0.3715], ["N", 0.1667, 0.1667, 0.3715], ["N", 0.3333, 0.5, 0.3715], ["N", 0.5, 0.8333, 0.3715], ["N", 0.5, 0.3333, 0.3715], ["N", 0.6667, 0.6667, 0.3715], ["N", 0.8333, 1.0, 0.3715], ["N", 0.6667, 0.1667, 0.3715], ["N", 0.8333, 0.5, 0.3715], ["N", 0.0, 0.8333, 0.3715], ["N", 1.0, 0.3333, 0.3715], ["H", 0.3333, 1.0, 0.3492], ["H", 0.1667, 0.1667, 0.3492], ["H", 0.3333, 0.5, 0.3492], ["H", 0.5, 0.8333, 0.3492], ["H", 0.6667, 0.6667, 0.3492], ["H", 0.6667, 0.1667, 0.3492], ["H", 0.8333, 0.5, 0.3492], ["H", 0.0, 0.8333, 0.3492], ["H", 1.0, 0.3333, 0.3492], ["Ga", 0.999, 0.5016, 0.0007], ["Ga", 0.1676, 0.8331, 0.0011], ["Ga", 0.9979, 0.9994, 0.0039], ["Ga", 0.1747, 0.3374, 1.0], ["Ga", 0.333, 0.6679, 0.9973], ["Ga", 0.3309, 0.1619, 0.0025], ["Ga", 0.5048, 0.4986, 0.0017], ["Ga", 0.6687, 0.8358, 0.0002], ["Ga", 0.499, 0.0034, 0.9979], ["Ga", 0.6701, 0.333, 0.9975], ["Ga", 0.8362, 0.6668, 0.0018], ["Ga", 0.8294, 0.165, 0.9998], ["N", 0.1703, 0.6673, 0.0145], ["N", 0.3332, 0.9972, 0.0152], ["N", 0.1659, 0.1689, 0.015], ["N", 0.3394, 0.5051, 0.013], ["N", 0.4997, 0.8346, 0.0117], ["N", 0.5018, 0.3302, 0.0135], ["N", 0.6676, 0.6667, 0.0145], ["N", 0.8316, 0.0018, 0.0155], ["N", 0.662, 0.168, 0.0141], ["N", 0.8293, 0.4977, 0.0145], ["N", 0.0013, 0.8316, 0.0152], ["N", 0.0042, 0.334, 0.0124], ["Ga", 0.1677, 0.6669, 0.0565], ["Ga", 0.3339, 0.9991, 0.057], ["Ga", 0.1666, 0.1675, 0.0573], ["Ga", 0.3341, 0.5016, 0.0563], ["Ga", 0.4994, 0.8338, 0.0554], ["Ga", 0.5015, 0.3327, 0.0565], ["Ga", 0.6669, 0.6672, 0.0569], ["Ga", 0.8323, 0.0006, 0.0572], ["Ga", 0.6651, 0.1669, 0.0562], ["Ga", 0.832, 0.4989, 0.0568], ["Ga", 0.0005, 0.8325, 0.0574], ["Ga", 0.0004, 0.333, 0.0559], ["N", 0.0, 0.5, 0.0706], ["N", 0.1667, 0.8333, 0.0706], ["N", 0.0, 0.0, 0.0706], ["N", 0.1667, 0.3333, 0.0706], ["N", 0.3333, 0.6667, 0.0706], ["N", 0.3333, 0.1667, 0.0706], ["N", 0.5, 0.5, 0.0706], ["N", 0.6667, 0.8333, 0.0706], ["N", 0.5, 0.0, 0.0706], ["N", 0.6667, 0.3333, 0.0706], ["N", 0.8333, 0.6667, 0.0706], ["N", 0.8333, 0.1667, 0.0706], ["Ga", 0.0, 0.5, 0.1133], ["Ga", 0.1667, 0.8333, 0.1133], ["Ga", 0.0, 0.0, 0.1133], ["Ga", 0.1667, 0.3333, 0.1133], ["Ga", 0.3333, 0.6667, 0.1133], ["Ga", 0.3333, 0.1667, 0.1133], ["Ga", 0.5, 0.5, 0.1133], ["Ga", 0.6667, 0.8333, 0.1133], ["Ga", 0.5, 0.0, 0.1133], ["Ga", 0.6667, 0.3333, 0.1133], ["Ga", 0.8333, 0.6667, 0.1133], ["Ga", 0.8333, 0.1667, 0.1133], ["N", 0.1667, 0.6667, 0.1273], ["N", 0.3333, 1.0, 0.1273], ["N", 0.1667, 0.1667, 0.1273], ["N", 0.3333, 0.5, 0.1273], ["N", 0.5, 0.8333, 0.1273], ["N", 0.5, 0.3333, 0.1273], ["N", 0.6667, 0.6667, 0.1273], ["N", 0.8333, 1.0, 0.1273], ["N", 0.6667, 0.1667, 0.1273], ["N", 0.8333, 0.5, 0.1273], ["N", 0.0, 0.8333, 0.1273], ["N", 1.0, 0.3333, 0.1273], ["Ga", 0.1667, 0.6667, 0.17], ["Ga", 0.3333, 1.0, 0.17], ["Ga", 0.1667, 0.1667, 0.17], ["Ga", 0.3333, 0.5, 0.17], ["Ga", 0.5, 0.8333, 0.17], ["Ga", 0.5, 0.3333, 0.17], ["Ga", 0.6667, 0.6667, 0.17], ["Ga", 0.8333, 1.0, 0.17], ["Ga", 0.6667, 0.1667, 0.17], ["Ga", 0.8333, 0.5, 0.17], ["Ga", 0.0, 0.8333, 0.17], ["Ga", 1.0, 0.3333, 0.17], ["N", 0.0, 0.5, 0.1839], ["N", 0.1667, 0.8333, 0.1839], ["N", 0.0, 0.0, 0.1839], ["N", 0.1667, 0.3333, 0.1839], ["N", 0.3333, 0.6667, 0.1839], ["N", 0.3333, 0.1667, 0.1839], ["N", 0.5, 0.5, 0.1839], ["N", 0.6667, 0.8333, 0.1839], ["N", 0.5, 0.0, 0.1839], ["N", 0.6667, 0.3333, 0.1839], ["N", 0.8333, 0.6667, 0.1839], ["N", 0.8333, 0.1667, 0.1839], ["Ga", 0.0, 0.5, 0.2266], ["Ga", 0.1667, 0.8333, 0.2266], ["Ga", 0.0, 0.0, 0.2266], ["Ga", 0.1667, 0.3333, 0.2266], ["Ga", 0.3333, 0.6667, 0.2266], ["Ga", 0.3333, 0.1667, 0.2266], ["Ga", 0.5, 0.5, 0.2266], ["Ga", 0.6667, 0.8333, 0.2266], ["Ga", 0.5, 0.0, 0.2266], ["Ga", 0.6667, 0.3333, 0.2266], ["Ga", 0.8333, 0.6667, 0.2266], ["Ga", 0.8333, 0.1667, 0.2266], ["N", 0.1667, 0.6667, 0.2406], ["N", 0.3333, 1.0, 0.2406], ["N", 0.1667, 0.1667, 0.2406], ["N", 0.3333, 0.5, 0.2406], ["N", 0.5, 0.8333, 0.2406], ["N", 0.5, 0.3333, 0.2406], ["N", 0.6667, 0.6667, 0.2406], ["N", 0.8333, 1.0, 0.2406], ["N", 0.6667, 0.1667, 0.2406], ["N", 0.8333, 0.5, 0.2406], ["N", 0.0, 0.8333, 0.2406], ["N", 1.0, 0.3333, 0.2406], ["H", 0.3333, 1.0, 0.2628], ["H", 0.1667, 0.1667, 0.2628], ["H", 0.3333, 0.5, 0.2628], ["H", 0.5, 0.8333, 0.2628], ["H", 0.6667, 0.6667, 0.2628], ["H", 0.6667, 0.1667, 0.2628], ["H", 0.8333, 0.5, 0.2628], ["H", 0.0, 0.8333, 0.2628], ["H", 1.0, 0.3333, 0.2628], ["O", 0.3597, 0.1159, 0.8587], ["O", 0.9646, 0.416, 0.7562], ["O", 0.6183, 0.522, 0.8087], ["O", 0.5928, 0.1629, 0.747], ["Al", 0.2249, 0.4975, 0.8576], ["O", 0.4458, 0.1912, 0.706], ["Al", 0.1958, 0.3193, 0.6929], ["O", 0.701, 0.3672, 0.9544], ["O", 0.148, 0.1615, 0.8735], ["O", 0.6179, 0.441, 0.696], ["O", 0.3802, 0.7436, 0.8036], ["O", 0.401, 0.8954, 0.8576], ["Al", 0.5417, 0.7859, 0.7863], ["Al", 0.0482, 0.8897, 0.8365], ["O", 0.9193, 0.6385, 0.8848], ["Al", 0.2752, 0.6175, 0.7736], ["O", 0.1543, 0.3802, 0.6564], ["Al", 0.8002, 0.0688, 0.7999], ["O", 0.4893, 0.8317, 0.9105], ["O", 0.3958, 0.6846, 0.6508], ["O", 0.4591, 0.0048, 0.9585], ["O", 0.6752, 0.1388, 0.9095], ["O", 0.175, 0.8271, 0.9601], ["O", 0.0615, 0.7089, 0.7429], ["Al", 0.1769, 0.1597, 0.941], ["O", 0.916, 0.3791, 0.6965], ["O", 0.3948, 0.0523, 0.7878], ["Al", 0.7485, 0.1412, 0.8721], ["O", 0.512, 0.7581, 0.7027], ["O", 0.4426, 0.6157, 0.7678], ["Al", 0.9735, 0.5742, 0.7715], ["Al", 0.1407, 0.6608, 0.9473], ["O", 0.3491, 0.3879, 0.7191], ["O", 0.1168, 0.6659, 0.6829], ["Si", 0.5267, 0.3688, 0.7961], ["Al", 0.0254, 0.0172, 0.8968], ["O", 0.1954, 0.4201, 0.77], ["O", 0.627, 0.2924, 0.7958], ["O", 0.1605, 0.3597, 0.833], ["O", 0.172, 0.4262, 0.8934], ["O", 0.8416, 0.6356, 0.7658], ["O", 0.9103, 0.134, 0.7675], ["O", 0.4242, 0.5542, 0.92], ["O", 0.7208, 0.2581, 0.8529], ["O", 0.9796, 0.9733, 0.9644], ["Al", 0.7963, 0.2929, 0.6687], ["Al", 0.2304, 0.0383, 0.675], ["O", 0.1612, 0.6222, 0.8509], ["O", 0.8299, 0.1567, 0.6517], ["Al", 0.9365, 0.7674, 0.739], ["O", 0.8796, 0.7798, 0.8216], ["O", 0.3427, 0.2828, 0.918], ["O", 0.8738, 0.516, 0.8084], ["O", 0.1759, 0.4766, 0.7051], ["Al", 0.691, 0.5182, 0.9419], ["Si", 0.8391, 0.8427, 0.9501], ["Al", 0.2801, 0.988, 0.9411], ["O", 0.1305, 0.8924, 0.6484], ["O", 0.3042, 0.721, 0.7387], ["O", 0.1658, 0.9002, 0.7011], ["O", 0.6198, 0.6562, 0.6668], ["Al", 0.3426, 0.6569, 0.9161], ["Al", 0.7965, 0.6234, 0.8029], ["O", 0.1319, 0.0642, 0.8222], ["O", 0.6798, 0.7174, 0.8652], ["Si", 0.5575, 0.1277, 0.7816], ["Al", 0.7823, 0.2686, 0.9371], ["Al", 0.1911, 0.7654, 0.7165], ["Al", 0.0809, 0.4892, 0.6744], ["Al", 0.5315, 0.5735, 0.8825], ["O", 0.6389, 0.064, 0.7977], ["O", 0.403, 0.6429, 0.8713], ["O", 0.9234, 0.9744, 0.6516], ["Al", 0.4878, 0.3544, 0.7224], ["O", 0.944, 0.3555, 0.921], ["O", 0.6552, 0.8918, 0.6529], ["O", 0.295, 0.6505, 0.9568], ["O", 0.3787, 0.0003, 0.9082], ["O", 0.6571, 0.1624, 0.6905], ["Al", 0.0216, 0.7587, 0.6751], ["O", 0.9553, 0.9274, 0.7439], ["O", 0.0394, 0.1677, 0.9217], ["O", 0.9486, 0.4424, 0.6469], ["O", 0.1539, 0.0131, 0.9198], ["O", 0.3868, 0.1246, 0.6516], ["O", 0.6792, 0.9587, 0.863], ["Al", 0.2307, 0.7415, 0.8194], ["Al", 0.0882, 0.6789, 0.8795], ["Al", 0.0113, 0.3163, 0.7803], ["O", 0.6707, 0.3267, 0.6495], ["O", 0.8131, 0.0067, 0.7017], ["O", 0.9408, 0.9005, 0.8669], ["Al", 0.5081, 0.832, 0.8707], ["O", 0.6927, 0.8622, 0.8064], ["O", 0.134, 0.6233, 0.7903], ["Al", 0.075, 0.178, 0.8395], ["O", 0.9908, 0.5387, 0.9632], ["O", 0.4367, 0.4151, 0.8665], ["O", 0.8625, 0.6539, 0.6516], ["O", 0.8169, 0.682, 0.9603], ["Al", 0.7881, 0.3401, 0.8205], ["O", 0.6684, 0.5722, 0.908], ["O", 0.5736, 0.8837, 0.7541], ["O", 0.4355, 0.9448, 0.7131], ["O", 0.1988, 0.1721, 0.68], ["O", 0.2402, 0.3393, 0.96], ["O", 0.049, 0.2296, 0.72], ["O", 0.4857, 0.3826, 0.761], ["Si", 0.8166, 0.0128, 0.6673], ["Si", 0.4671, 0.827, 0.7279], ["Al", 0.2966, 0.0808, 0.8146], ["O", 0.8803, 0.7109, 0.7026], ["Al", 0.7851, 0.874, 0.8404], ["O", 0.9007, 0.0569, 0.8287], ["Al", 0.3309, 0.2488, 0.8768], ["O", 0.2872, 0.1222, 0.9642], ["O", 0.5214, 0.4692, 0.9603], ["O", 0.4419, 0.386, 0.6478], ["Al", 0.735, 0.6077, 0.6804], ["Si", 0.3826, 0.4166, 0.9389], ["O", 0.1873, 0.6746, 0.9102], ["O", 0.6973, 0.8351, 0.9609], ["Si", 0.0239, 0.2917, 0.9033], ["O", 0.7794, 0.1544, 0.9628], ["Al", 0.0172, 0.3711, 0.7237], ["Al", 0.9288, 0.0593, 0.7331], ["Si", 0.5366, 0.7382, 0.6691], ["Al", 0.8194, 0.7199, 0.8871], ["Si", 0.3253, 0.9689, 0.8737], ["Al", 0.3554, 0.4431, 0.7555], ["O", 0.8906, 0.2721, 0.8079], ["O", 0.9284, 0.1998, 0.8763], ["O", 0.1871, 0.8744, 0.819], ["O", 0.1575, 0.8625, 0.8729], ["Al", 0.5123, 0.2968, 0.667], ["O", 0.8667, 0.8574, 0.9157], ["Al", 0.5277, 0.9951, 0.9245], ["Si", 0.5398, 0.1153, 0.714], ["O", 0.3813, 0.2666, 0.8105]]}, "definitions": "The barrier for holes is the channel's valence edge less the insulator's, and that for electrons is the insulator's conduction edge less the channel's. By our own rule, the glass's valence edge passes over one filled level for every 20 anions, which in oxides usually puts it 0.2 to 0.7 eV under the highest, and with nitrogen can put it further. Its conduction edge passes over up to as many empty levels that are spread over fewer than ten atoms.", "notes_on_the_results": {"known_limit": "Against 12 measured cases on GaN and SiC, ten of this method's conduction edges were within about 0.8 eV, as often high as low. MgO's was about 3 eV too low, and that of an oxide of Al and Ti 1.5 eV too high. So a change in the barrier for electrons between insulators was no better than predicting none. "}, "run_times": ["r²SCAN and HSE06 on the channel's crystal (4 atoms): 11 s on 16 vCPUs (Intel Xeon).", "melt, quench and vibrations of the glass with PET-MAD, 6 runs (117 atoms): 1,820 to 1,961 s each on 4 vCPUs (AMD EPYC).", "r²SCAN relaxation of the glass in the DFT code, 6 runs (117 atoms): 81 to 266 s each on 16 vCPUs (AMD EPYC).", "levels of the glass in the DFT code, once with HSE06 and twice with dielectric-dependent PBE0, 6 runs (117 atoms): 115 to 319 s each on 16 vCPUs (AMD EPYC).", "melt and quench of the insulator on the channel with PET-MAD, 10 runs (307 atoms): 1,272 to 2,550 s each on 16 vCPUs (AMD EPYC).", "r²SCAN relaxation of the stack in the DFT code, 10 runs (397 atoms): 247 to 591 s each on 16 vCPUs (AMD EPYC, Intel Xeon)."]}